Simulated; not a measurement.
{"formula": "Ca2Zn3InGa4", "space_group": "P-4m2", "property": "optical response and colour of a metal", "method": {"name": "r²SCAN", "program": "dft", "known_error": "In our tests on 21 metals, its reflectance near 633 nm missed the measured one by 4 percentage points in the median, but by 19 to 28 in copper, TiN and AuAl₂, and in an earlier test by 38 in VN."}, "notes": ["The spectrum is that of independent particles, without local fields or spin–orbit coupling. The free electrons' damping isn't calculated, but taken as 0.1 eV. The transitions between bands are smeared by 0.1 eV, and their lifetimes, which would smooth peaks and dips, are left out.", "A reflectance is a flat surface's at normal incidence, and the colour is that of its mirror reflection in daylight. They and ε are means over polarisations. The film is free-standing and has that mean ε, and the sunlight is AM1.5G. The sphere is far smaller than the wavelength, and a value for a range is a mean over photon energy. The dip is the lowest clear local minimum from 390 to 750 nm, and its place is only rough.", "The lowest plasmon is taken as the first energy at which ε₁ rises through zero with an ε₂ under 2, or under 5 if that zero is sharp. The strongest peak of energy loss can lie far higher. Over 8 eV ε₁ often grazes zero, so the plasmon can be many eV wide, and another zero could have counted. Its energy hasn't been tested against measurement."], "values": {"unscreened_plasma_energy_of_free_electrons_eV": 5.43, "least_unscreened_plasma_energy_over_polarisations_eV": 3.89, "polarisation_of_plasmon_and_onset": "across c", "lowest_plasmon_eV": 12.82, "interband_onset_eV": null, "reflectance_percent": {"450 nm": 58, "550 nm": 54, "633 nm": 58, "650 nm": 59}, "permittivity_at_633_nm": {"ε1": -0.79, "ε2": 24}, "dip_in_reflectance": {"wavelength_nm": 560, "reflectance_percent": 53}, "interband_ε2": {"0.5 eV": 25, "0.75 eV": 22, "1 eV": 18, "1.25 eV": 16, "1.5 eV": 23, "2 eV": 23, "3 eV": 21, "5 eV": 5.4}, "plasmonic_quality_−ε1/ε2_at_633_nm": 0.03, "colour_CIELAB": {"L*": 79, "a*": 2, "b*": -2, "C*": 3}, "sunlight_absorbed_by_an_opaque_piece_percent": 40, "daylight_through_a_10_nm_film_percent": 19, "width_of_hyperbolic_range_eV": 0.0, "absorption_of_a_small_sphere_in_water_um2_per_um3": {"400 to 700 nm": 11, "700 to 1350 nm": 5.3}, "mean_interband_ε2_from_800_to_2500_nm": 20}, "structure": {"cell": {"a": 4.187, "c": 11.265}, "sites": [["Ca", "2g", 0, 0.5, 0.2596], ["Zn", "1a", 0, 0, 0], ["Zn", "2g", 0, 0.5, 0.634], ["In", "1b", 0.5, 0.5, 0], ["Ga", "1c", 0.5, 0.5, 0.5], ["Ga", "1d", 0, 0, 0.5], ["Ga", "2g", 0, 0.5, 0.8503]], "relaxed_in": "r²SCAN", "starting_structure": "a calculated one from the Alexandria database"}, "ground_state": {"method": "r²SCAN", "program": "dft", "energy_above_hull_meV_per_atom": 29, "magnetic_order": "none"}, "notes_on_the_results": {"notes": ["The free electrons' plasma energy is 5.43 eV (6.1 across c and 3.9 along c). The plasmon is given for light polarised across c, where the crystal conducts best. That polarisation's ε₁ first rises through zero at 1.34 eV, but with an ε₂ of 17 that is too damped to count as a plasmon. The lowest zero that is sharp, or has little loss, is the plasmon at 12.82 eV.", "Up to 8 eV, the mean ε₂ of the transitions between bands has a local peak of 30 at 1.7 eV. For light polarised across c, the ε₂ of the transitions between bands is already over 1 at 0.3 eV, the lowest energy that is looked at, so no onset is given. A clear window, in which it stays under 1 just above the plasmon, is looked for only where the plasmon lies under 5 eV.", "At 633 nm, by axis, ε is −3.7 + 22i across c and 4.9 + 28i along c.", "Between 0.5 and 5 eV, a small sphere of it in water absorbs with its most prominent peak at 1.29 eV, where its cross-section for each volume is 6.9 μm² per μm³ and ε is −3.1 + 16i for the polarisation that absorbs most. By 5 eV that cross-section has risen further, to 79. The sphere's plasmon needs ε₁ near −3.5 and a small ε₂.", "From 1.71 eV to 2.16 eV, ε₁ is negative for one polarisation and positive for another, and that is the widest of several such stretches. But to count as hyperbolic it has to be larger in size than ε₂ in both, and no such range is 0.05 eV wide. Within that stretch it comes nearest at 1.88 eV, where ε is −4.6 + 24i across c and 6.2 + 29i along c."]}, "run_times": {"this_property": ["r²SCAN single point with independent-particle optics (10 atoms, 288 k-points, 130 bands, k·p interpolation between the k-points): 2.9 min on 4 vCPUs (Intel Xeon)."]}}